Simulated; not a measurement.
{"formula": "SrCuAs", "space_group": "P6_3/mmc", "property": "point defect", "of": {"defect": "As vacancy"}, "method": {"name": "DD-RSH-CAM supercell at one k-point, with the atoms held where r²SCAN left them after a search in PBEsol, and corrected for its size", "program": "VASP 6.6.1, with our DFT code for the band gap and the permittivities, and pydefect 0.10.1 for the correction", "known_error": "Seven anion vacancies' levels were 0.2 eV from measured ones on average."}, "notes": ["Charges from +3 to +1 were calculated, in a supercell of 48 atoms whose images lie 11.2 Å apart. There, at one mean-value k-point, away from Γ, VASP relaxed seven defect structures with PBEsol, and then, with r²SCAN, the best at each charge that the defect held. A relaxation stops, often at its first step in the second functional, once it is predicted to gain under 4 meV more in the first or 8 meV in the second, and that gain is counted. One that runs out of steps may have up to 50 meV left. The size correction (after Kumagai and Oba) uses a static permittivity of 16.5 to 19.2 by axis.", "A shallow level's depth isn't the hybrid's own, since the model takes its mass and permittivity from the study in r²SCAN."], "caution": "Some of these results are doubtful; see the notes after them.", "structure": {"cell": {"a": 4.248, "c": 8.566}, "sites": [["Sr", "2a", 0, 0, 0], ["Cu", "2c", "1/3", "2/3", 0.25], ["As", "2d", "1/3", "2/3", 0.75]], "relaxed_in": "r²SCAN", "starting_structure": "a calculated one from the Materials Project"}, "values": {"host_band_gap_eV": 0.64, "stable_charges": [1, 0], "further_charges_may_be_stable": true, "transition_levels": [{"charges": "+1/0", "above_valence_band_eV": 0.62, "below_conduction_band_eV": 0.03, "kind": "shallow donor"}]}, "ground_state": {"method": "r²SCAN", "program": "our DFT code", "energy_above_hull_meV_per_atom": 0, "magnetic_order": "none"}, "notes_on_the_results": {"notes": ["VASP then ran DD-RSH-CAM on one of the defect's structures and on the perfect cell, with the atoms held. Those are the states that were stable in r²SCAN or might become so, and the hybrid hasn't tested any other charge. The valence-band top is the perfect cell's highest level, moved by r²SCAN's step from its k-point to the true top, and the gap of 0.6 eV is DD-RSH-CAM's by our DFT code. DD-RSH-CAM's share of exact exchange falls from 100% at short range to 8% at long range, which is the inverse of the crystal's electronic permittivity, and is half way between at 0.4 Å. In our tests DD-RSH-CAM gives Cu₂O its measured gap, but makes those of CuCl, CuBr and CuI 0.5 to 0.8 eV too wide.", "As the Fermi level rises through the gap, the defect's charge goes from +1 to 0. (+1/0) is shallow: no supercell had that charge, and a hydrogen-like model with a calculated band mass of 0.68 free-electron masses binds it by roughly 0.028 eV. No negative state was found to be stable in the gap.", "Counting from the valence-band top, the study from r²SCAN's energies, in HSE06's gap of 0.5 eV, has (+1/0) shallow, about 0.028 eV from the conduction-band bottom by a hydrogen-like model.", "At a charge of +1, its 3 nearest Cu (at first 2.45 Å away) move about 0.2 Å outwards.", "No run was made at a charge of 0, so a deeper state there isn't ruled out. No run was made at a negative charge, since the search stops where PBEsol shows no level of the defect's own for more electrons, so such a state isn't ruled out.", "The remaining notes are on the crystal's structure and ground state.", "In r²SCAN, a gap as narrow as this crystal's is often half the real one, or less."]}, "run_times": {"this_property": ["Our DFT code, r²SCAN DFPT permittivity and Born charges with their ground state (6 atoms, 405 k-points, further k-points of its own for the field's response): 56 s on 16 vCPUs (AMD EPYC).", "Our DFT code, RPA@r²SCAN dielectric matrix at one q-point with its ground state (6 atoms, 4 k-points, 1,201 empty bands, 150 eV screening cutoff): 12 s on 16 vCPUs (AMD EPYC).", "Our DFT code, DD-RSH-CAM single point (6 atoms, 196 k-points): 50 s on 16 vCPUs (AMD EPYC).", "Our DFT code, DD-RSH-CAM's screened stand-in single point with band energies, 2 runs (6 atoms, 196 k-points): 49 s (bands at 1 k-point) and 66 s (bands at 3 k-points) on 16 vCPUs (AMD EPYC).", "Our DFT code, r²SCAN single point (6 atoms, 81 k-points): 6 s on 4 vCPUs (AMD EPYC).", "Our DFT code, HSE06 single point with band energies, 2 runs (6 atoms, 196 k-points): 44 s (bands at 3 k-points) and 57 s (bands at 1 k-point) on 16 vCPUs (AMD EPYC).", "Our DFT code, r²SCAN single point with band energies (6 atoms, 196 k-points, bands at 4 k-points): 8 s on 4 vCPUs (AMD EPYC).", "Our DFT code, r²SCAN DFPT Γ-point phonons, permittivity and Born charges with their ground state (6 atoms, 405 k-points, further k-points of its own for the field's response): 66 s on 16 vCPUs (AMD EPYC).", "pydefect, finite-size charge corrections, 11 runs: 2 s each on 4 vCPUs (Intel Xeon), summing to 22 s.", "Its runs, timed or not, include those on the perfect crystal, and the semilocal search for the defect's structures."]}}